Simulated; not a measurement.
{"formula": "MgF2", "space_group": "P4_2/mnm", "property": "point defect", "of": {"defect": "O on F's site"}, "method": {"name": "DD-RSH-CAM supercell at one k-point, with the atoms relaxed from where r²SCAN left them after a search in PBEsol, and corrected for its size, with r²SCAN's changes of energy in a larger supercell of 192 atoms", "program": "VASP 6.6.1, with our DFT code for the band gap and the permittivities, and pydefect 0.10.1 for the correction", "known_error": "Four deep acceptors' levels were 0.4 to 1.2 eV deeper than measured; those tests had no larger supercell and no relaxation in the hybrid."}, "notes": ["Charges from +3 to −1 were calculated, in a supercell of 78 atoms whose images lie 9.7 Å apart. There, at one mean-value k-point, away from Γ, VASP relaxed 26 defect structures with PBEsol, and then, with r²SCAN, the best at each charge that the defect held. A relaxation stops, often at its first step in the second functional, once it is predicted to gain under 4 meV more in the first or 8 meV in the second, and that gain is counted. One that runs out of steps may have up to 50 meV left. The size correction (after Kumagai and Oba) uses a static permittivity of 4.6 to 5.4 by axis.", "The remaining notes are on the crystal's structure and ground state.", "The gap of a halide in r²SCAN is typically 25 to 35% too narrow, by our tests."], "caution": "Some of these results are doubtful; see the notes after them.", "structure": {"cell": {"a": 4.622, "c": 3.046}, "sites": [["Mg", "2a", 0, 0, 0], ["F", "4f", 0.3029, 0.3029, 0]], "relaxed_in": "r²SCAN", "starting_structure": "a measured one from the Crystallography Open Database"}, "values": {"host_band_gap_eV": 14.24, "stable_charges": [3, 2, 1, 0, -1], "further_charges_may_be_stable": true, "transition_levels": [{"charges": "+3/+2", "above_valence_band_eV": 3.26, "below_conduction_band_eV": 10.98}, {"charges": "+2/+1", "above_valence_band_eV": 3.79, "below_conduction_band_eV": 10.45}, {"charges": "+1/0", "above_valence_band_eV": 4.02, "below_conduction_band_eV": 10.22}, {"charges": "0/-1", "above_valence_band_eV": 8.98, "below_conduction_band_eV": 5.26}], "capture_of_a_carrier": {"charge_before": -1, "captures": "hole", "zero_phonon_line_eV": 8.98, "relaxation_energy_eV": 1.98, "mean_phonon_energy_meV": 65, "huang_rhys_factor": 30.4, "classical_barrier_to_nonradiative_capture_eV": 6.19, "emission_peak_if_radiative_eV": 7.0, "emission_width_at_300_K_eV": 0.92}}, "ground_state": {"method": "r²SCAN", "program": "our DFT code", "energy_above_hull_meV_per_atom": 0, "magnetic_order": "none"}, "notes_on_the_results": {"notes": ["VASP then relaxed the perfect cell and five of the defect's structures in DD-RSH-CAM, on the same lattice. The perfect cell's atoms moved by up to 0.02 Å, which gained 0.03 eV, and the defect's structures were given the same moves beforehand. The valence-band top is the perfect cell's highest level, moved by r²SCAN's step from its k-point to the true top, and the gap of 14.2 eV is DD-RSH-CAM's by our DFT code. DD-RSH-CAM's share of exact exchange falls from 100% at short range to 51% at long range, which is the inverse of the crystal's electronic permittivity, and is half way between at 0.3 Å.", "With r²SCAN, VASP also relaxed the states that are stable or nearly so in a larger supercell, of 192 atoms whose images lie 13.1 Å apart, and corrected them likewise. That changed their energies by +0.31 eV at +3, +0.10 eV at +2, +0.03 eV at +1, 0.00 eV at 0 and 0.00 eV at −1. DD-RSH-CAM wasn't run in that cell, and its energies at those charges are given the same changes. A still larger cell might move a level by up to as much again, either way.", "As the Fermi level rises through the gap, the defect's charge goes from +3 to +2, then +1, then 0, then −1. (+3/+2) lies 3.26 eV above the valence-band top and 10.98 eV below the conduction-band bottom. (+2/+1) lies 3.79 eV above the valence-band top and 10.45 eV below the conduction-band bottom. (+1/0) lies 4.02 eV above the valence-band top and 10.22 eV below the conduction-band bottom. (0/−1) lies 8.98 eV above the valence-band top and 5.26 eV below the conduction-band bottom.", "Counting from the valence-band top, the study from r²SCAN's energies, in HSE06's gap of 9.5 eV, has (+3/+2) at 0.07 eV; (+2/+1) at 0.42 eV; (+1/0) at 0.95 eV; (0/−1) at 5.16 eV. That puts (+3/+2) 9.40 eV, (+2/+1) 9.06 eV, (+1/0) 8.52 eV and (0/−1) 4.32 eV below HSE06's conduction-band bottom.", "At a charge of −1, it has 3 Mg at 1.87 Å, where F had 3 Mg at 1.99 Å. At a charge of 0, with one unpaired electron and 96% of the atoms' spin on one O, it has 3 Mg at 2.04 Å, where F had 3 Mg at 1.99 Å. At a charge of +1, it has 1 F at 1.43 Å and 2 Mg at 2.07 to 2.12 Å, where F had 3 Mg at 1.99 Å, and one F atom has moved 1.2 Å towards the defect's site. At a charge of +2, with one unpaired electron and 87% of the atoms' spin on one O, it has 1 F at 1.33 Å, where F had 3 Mg at 1.99 Å, and lies 1.5 Å off the site, and one Mg atom has moved 1.4 Å away from the defect's site. At a charge of +3, it has 2 F at 1.35 Å, where F had 3 Mg at 1.99 Å, and lies 1.8 Å off the site, and one Mg atom has moved 2.0 Å away from the defect's site.", "The defect's own relaxation in DD-RSH-CAM gained 0.33 eV at +3, 0.31 eV at +2, 0.09 eV at +1, 0.01 eV at 0 and 0.02 eV at −1.", "At a charge of −1 the defect can capture a hole from the valence-band top, which frees 8.98 eV. The atoms then move, by 2.0 amu^½ Å in mass-weighted distance, and give 1.98 eV to phonons, so the emission peaks at 7.00 eV. Of that relaxation, 0.70 eV is the correction for the cell's size, mostly for the ions' polarisation beyond it. The motion and its forces are only those within the cell. By the forces that set off that motion, the phonons' mean energy is 65 meV, and so the Huang–Rhys factor is 30. That makes the band 0.85 eV wide at half its height in the cold, and 0.92 eV at 300 K. The two states' parabolas cross 6.2 eV up, which is the classical barrier to capture without light. Any error in DD-RSH-CAM's gap passes into these energies. Stiff modes rule the phonons' mean energy, so the Huang–Rhys factor is a lower bound. This hybrid's light wasn't checked against measurement.", "No charge more positive than +3 was calculated, though it may reach one, so a level may be missing. Only the nearest neighbours are listed, so longer bonds may be left out.", "The charge +1 is stable by only 0.11 eV, which is within this method's error, so it may not be stable at all. In the study in r²SCAN, the last hole at a charge of +3, +2 and +1 is bound hardly more deeply, if at all, than one that traps itself in the perfect crystal, which gains 1.42 eV with its self-interaction avoided. So it may belong or pass to the host, and those charges may not be stable. In our tests on seven alkali halides, DD-RSH-CAM's gap was within 0.45 eV of the measured one in five, and 0.8 and 1.3 eV too wide in the two fluorides. So this gap may be too wide, and levels may lie nearer one edge or both than is given."]}, "run_times": {"this_property": ["Our DFT code, r²SCAN DFPT permittivity and Born charges with their ground state (6 atoms, 128 k-points, 128-point k-mesh for the density and further k-points of its own for the field's response): 6 s on 4 vCPUs (AMD EPYC).", "Our DFT code, RPA@r²SCAN dielectric matrix at one q-point with its ground state (6 atoms, 8 k-points, 584 empty bands, 150 eV screening cutoff): 5 s on 4 vCPUs (AMD EPYC).", "Our DFT code, DD-RSH-CAM single point (6 atoms, 108 k-points): 7 s on 16 vCPUs (AMD EPYC).", "Our DFT code, DD-RSH-CAM's screened stand-in single point with band energies (6 atoms, 108 k-points, bands at 3 k-points): 13 s on 16 vCPUs (AMD EPYC).", "Our DFT code, r²SCAN single point (6 atoms, 128 k-points): 5 s on 4 vCPUs (Intel Xeon).", "Our DFT code, HSE06 single point with band energies (6 atoms, 108 k-points, bands at 3 k-points): 8 s on 16 vCPUs (Intel Xeon).", "Our DFT code, r²SCAN single point with band energies (6 atoms, 490 k-points, bands at 4 k-points): 4 s on 4 vCPUs (AMD EPYC 9R45).", "Our DFT code, r²SCAN DFPT Γ-point phonons, permittivity and Born charges with their ground state (6 atoms, 128 k-points, 128-point k-mesh for the density and further k-points of its own for the field's response): 30 s on 4 vCPUs (Intel Xeon).", "pydefect, finite-size charge corrections, 35 runs: 1 to 3 s each on 4 vCPUs (AMD EPYC), summing to 89 s.", "Its runs, timed or not, include those on the perfect crystal, and the semilocal search for the defect's structures."]}}